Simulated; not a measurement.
{"title": "Selective deposition: binding and first reactions of SiMe(NMe₂)₃ [tris(dimethylamino)(methyl)silane] on amorphous SiO₂ with 4.1 OH per nm²", "notation": "A star marks what is bound to the surface. Me is methyl and NMe₂ is dimethylamido.", "series": [{"series": "Selective deposition: SiMe(NMe₂)₃ [tris(dimethylamino)(methyl)silane] on each surface", "what_changes": "the surface"}, {"series": "Selective deposition: each inhibitor on amorphous SiO₂ with 4.1 OH per nm²", "what_changes": "the inhibitor"}], "method": {"slab": "The slab was cut from a glass that the learned potential PET-MAD-S 1.6 quenched from the melt, and that r²SCAN+rVV10 relaxed to zero stress. Its lower part is held, and the cut bonds there are capped with H or OH. That potential chose which silanols to condense, and annealed the top, and r²SCAN+rVV10 then chose among several forms. For this record DFT relaxed all but the 34 held atoms of the slab's 101 (Si₂₉H₁₂O₆₀), in a periodic cell of 12.05 by 12.04 Å at 91° (1.45 nm²) that is 32.5 Å high.", "dft": "Plane-wave PAW DFT, with a cutoff of 540 eV (around which the plane waves fade out), the Γ point alone, Gaussian smearing of 0.01 eV and a dipole correction. Each gas is one molecule in a box, at the same cutoff. Structures were converged on r²SCAN+rVV10's own forces, to 0.03 eV/Å unless a doubt says otherwise, by our optimiser, in which a learned potential only chooses the next point. Each energy is then a single point with a search for lower electronic states, magnetic ones included. The values in HSE06-D3(BJ), optB88-vdW, rev-vdW-DF2 and ωB97M-V are such single points on r²SCAN+rVV10's structures, and not those methods' own minima or saddles.", "search_for_poses": "Poses of the whole molecule were proposed by the learned potential PET-MAD-S 1.6.0 and another learned potential, from 240 starts and by brief heating. DFT relaxed 7 of the lowest. The bound state is the lowest that stayed whole, of those and of the reactions' own starts, and a lower one may exist.", "search_for_reactions": "The sorts of reaction were chosen by rule, from the molecule's groups and the face's sites. Each was searched with the potential PET-MAD (PET-MAD-S 1.6, learned from r²SCAN without spin), with D3(BJ) added, from many docked starts at a few sites of each kind and from the lowest poses, by climbing from half-made bonds and by driving them. A second search with a learned potential proposed further paths. DFT followed the likeliest paths of the likeliest sorts, going by their tops and by how firmly their products are held. A product is its own path's, and a lower one may lie at another site. A saddle has a negative curvature in DFT, and was followed down on both sides. No barrier was searched for between the gas, the bound state and a path's own start, unless its outcome or doubts say so. A lower path, or another reaction altogether, may exist.", "warnings": "The optimiser's points go through the program's interface for dynamics, which can warn of a trajectory's energy whenever the search jumps to an unrelated structure. A real change of electronic state at a given structure shows against its single point, and is then listed as a doubt.", "states": "All of these are r²SCAN+rVV10's, unless a key names another method. An atom's number is its place in the cell, and a bonded neighbour is any atom within about 1.3 times the sum of the covalent radii, which at a saddle can be a mere contact. Energies count from the surface before the step, with any arriving gas far away. An imaginary wavenumber is from DFT's curvature along a direction that the optimiser's model gave, so its size is a lower limit. A slab's gap and edges are those of the whole thin slab at its k-points, surface states and underside included, so they aren't the material's own. Where a molecule has no bound empty level, its LUMO is a state of its box. The dipole is the whole cell's, and is positive where its positive end is on top. Lists of vibrations hold the other atoms still, and so can give a smaller imaginary one. Positions are those of the molecule and the atoms that hold it, with the vacuum along +z."}, "known_errors": ["This method's transition states missed our check against measurements: r²SCAN+rVV10 put 18 of 19, mostly of small molecules on silicon and metals, lower against the gas than experiments do, and was off by 0.38 eV on average (76% of their mean size, or 3.7 decades in a rate at 250 °C), and rev-vdW-DF2 by 0.30 eV (59%). A second check judged r²SCAN+rVV10's mean errors by pass marks that we fixed beforehand. Its measurements are mostly of small molecules, and its desorptions mostly of weakly bound ones, near 200 K. The 55 free-energy barriers to desorption from metals were 22% off, mostly too high, which passes, but is no better than guessing one value for all (rev-vdW-DF2 was 30% off, mostly too low, and misses). Without Au and Ag r²SCAN+rVV10's error is 32%, which would miss. The 31 on bare oxides and graphite were 18% off, which passes (rev-vdW-DF2 was 29% off, and misses). The 20 prefactors of desorption were 1.5 decades off, mostly too high, which only just passes, but is no better than guessing one value for all. The 16 free-energy barriers to a first reaction on metals were 26% off, mostly too low, which misses (rev-vdW-DF2 was 26% off, mostly too low, and misses). The 14 free-energy barriers to a layer's decomposition on metals were 51% off, mostly too high, which misses, and is no better than guessing one value for all (rev-vdW-DF2 was 50% off, and misses). The worst was four times too high, in a perfect layer that left its fragments no free site, and 3 more layers gave no value. The 10 chances that a precursor reacts at a collision were 4.2 decades off, too high in 8, which misses, and is no better than guessing one value for all (rev-vdW-DF2 was 4.0 decades off, too high in 8, and misses). About half of those references are our estimates from the dose that saturates a face, whereas the calculation is for its best site. The 12 chances that H₂ or CH₄ reacts at a collision with a metal were 1.6 decades off, too high in 12, which passes (rev-vdW-DF2 was 1.0 decades off, too high in 10, and passes). The 43 full layers' densities were 27% off, which misses. On metals the outcome was right for 42 of 43 molecules that react on heating, and 18 of 27 that leave whole, which misses. Another 5 of its slowest cases hadn't ended. No rate was checked for a precursor of Mo, Ru or Hf, on a native oxide, or for any precursor on a layer.", "In r²SCAN+rVV10, 39 bound states moved by 0.02 eV on average (1% of the binding), and by 0.2 eV at most. The tops of 34 fastest reactions moved by 0.11 eV (11% of the barrier): four were lower by 0.1 to 0.5 eV, and three were higher, the worst by 0.8 and 1.2 eV. Once a slower reaction's top fell by 0.5 eV, which made it the fastest. Both searches share their potentials and their rules for sites, so they can miss the same path.", "Outside the rates, energies are electronic ones, extrapolated to no smearing, with no zero-point, thermal or entropy terms and no spin–orbit coupling. They hold for this slab and coverage, and the slab's size wasn't varied for this case.", "The face is one ideal slab, without steps, defects or impurities other than any that its description names, and it carries one such molecule in each cell.", "These are calculated steps on ideal slabs, and no forecast of whether or where a film grows, even where the methods agree. A rule that we built on such steps called 22 of 50 published cases of selective deposition rightly (44%), where always saying “no selectivity” gets 25.", "The SiO₂ slab isn't in its lowest form. The values here count from the slab as it was prepared, unless they say otherwise."], "doubts": ["This is one patch of 1.5 nm² of one glass, whose sites differ from each other and from other patches'. It has strained small rings, and hollows about 5 Å deep."], "binding": {"value": {"quantity": "adsorption energy, which is negative where it binds. With its sign turned it's the barrier to desorption, if none lies in the way of adsorption", "eV": {"r²SCAN+rVV10": -1.27, "HSE06-D3(BJ)": -1.28, "optB88-vdW": -1.46, "rev-vdW-DF2": -1.18, "ωB97M-V": -1.21}, "agreement": "The slab's 5 methods with dispersion agree on the sign, and span 0.28 eV, or 22% of r²SCAN+rVV10's value."}, "relaxed_poses_above_the_lowest_in_r²SCAN+rVV10_eV": "0.00 (it reacted), 0.21, 0.34, 0.34, 0.34, 0.34, 0.65. These are the relaxations' own energies, before any search for a lower magnetic state.", "held_by": "2 hydrogen bonds between its N and the face's H", "shortest_distances_Å": {"its N to the face's H": 1.64}, "states": {"the surface alone": {"bonded_neighbours_Å": {"H93": "O92 0.96", "H101": "O100 0.96"}, "bader_charges_e": {"H93": 0.61, "H101": 0.62}, "gap_eV": {"r²SCAN+rVV10": 6.22, "HSE06-D3(BJ)": 7.34}, "band_edges_from_the_vacuum_eV": {"r²SCAN+rVV10": {"highest_filled": -8.15, "lowest_empty": -1.93}, "HSE06-D3(BJ)": {"highest_filled": -9.09, "lowest_empty": -1.75}}, "dipole_e_Å": -0.49}, "the free molecule": {"bonded_neighbours_Å": {"Si102": "N117 1.72, N126 1.72, N108 1.72, C103 1.87", "N117": "C118 1.45, C116 1.45, Si102 1.72", "N126": "C127 1.45, C125 1.45, Si102 1.72"}, "bader_charges_e": {"Si102": 3.15, "N117": -1.53, "N126": -1.53}, "homo_lumo_gap_eV": {"r²SCAN+rVV10": 4.65, "HSE06-D3(BJ)": 5.03}}, "the bound molecule": {"bonded_neighbours_Å": {"H93": "O92 1.00", "H101": "O100 1.02", "Si102": "N108 1.71, N117 1.76, N126 1.77, C103 1.85", "N117": "C118 1.46, C116 1.47, Si102 1.76", "N126": "C125 1.47, C127 1.47, Si102 1.77"}, "bader_charges_e": {"H93": 0.64, "H101": 0.64, "Si102": 3.13, "N117": -1.5, "N126": -1.48, "sum over the atoms from the gas": 0.17}, "gap_eV": {"r²SCAN+rVV10": 3.97, "HSE06-D3(BJ)": 4.86}, "dipole_e_Å": 0.1}}, "vibrations": {"method": "r²SCAN+rVV10, harmonic, with imaginary wavenumbers written as negative", "moving_atoms": "C7H23N3Si", "zero_point_energy_less_the_reactants_eV": 0.1, "wavenumbers_per_cm": [3127, 3124, 3121, 3116, 3109, 3104, 3103, 3092, 3057, 3049, 3044, 3037, 3029, 3011, 2992, 2991, 2984, 2974, 2973, 2965, 2951, 2856, 2549, 1523, 1519, 1513, 1503, 1500, 1497, 1494, 1489, 1481, 1477, 1473, 1467, 1466, 1463, 1462, 1450, 1446, 1439, 1434, 1431, 1317, 1287, 1284, 1274, 1194, 1188, 1176, 1173, 1163, 1150, 1143, 1125, 1116, 1109, 1081, 1072, 1068, 1035, 1014, 1003, 961, 950, 900, 812, 787, 773, 681, 646, 574, 439, 429, 415, 387, 360, 320, 299, 292, 276, 268, 257, 244, 239, 225, 221, 214, 191, 187, 176, 160, 141, 126, 111, 94, 82, 57, 49, 42, 32, 29]}, "positions_Å": "O92 11.04 0.92 15.92; H93 11.89 1.40 16.14; O100 11.11 5.24 15.79; H101 11.78 4.86 16.46; Si102 13.94 3.39 17.27; C103 14.56 4.23 15.74; H104 13.82 4.13 14.95; H105 15.49 3.82 15.36; H106 14.73 5.30 15.92; C107 16.54 3.29 18.25; N108 15.11 3.44 18.51; C109 14.79 3.26 19.91; H110 17.11 4.02 18.82; H111 16.90 2.29 18.53; H112 16.77 3.44 17.19; H113 15.28 4.02 20.52; H114 15.11 2.27 20.28; H115 13.71 3.34 20.07; C116 12.75 5.54 18.48; N117 12.50 4.26 17.81; C118 11.32 3.59 18.36; H119 12.92 5.42 19.55; H120 13.63 6.03 18.05; H121 11.89 6.20 18.34; H122 11.45 3.34 19.42; H123 10.46 4.26 18.28; H124 11.10 2.68 17.80; C125 14.18 1.12 15.77; N126 13.41 1.76 16.84; C127 13.33 0.85 17.99; H128 13.71 0.16 15.53; H129 15.22 0.91 16.06; H130 14.19 1.74 14.88; H131 12.79 -0.06 17.70; H132 14.32 0.58 18.36; H133 12.77 1.32 18.81"}, "reactions": [{"sort": "exchange of its NMe₂ with the face's O–H", "equation": "O–H* + SiMe(NMe₂)₃ → O–SiMe(NMe₂)₂* + HNMe₂", "reacting_bonds": {"where_the_path's_search_began": "at an OH bonded to one Si, with that group's own hydrogen", "bonds_to_form": ["H99–N117", "Si102–O98"], "bonds_to_break": ["O98–H99"], "bonds_free_to_break_or_stay": ["Si102–N117"]}, "outcome": "One saddle was found on the path. At the path's start a proton had already moved. Driven back in DFT, that met no clear barrier.", "values": [{"quantity": "barrier, from the bound molecule to the highest saddle", "eV": {"r²SCAN+rVV10": 0.77, "HSE06-D3(BJ)": 0.81, "optB88-vdW": 0.68, "rev-vdW-DF2": 0.76, "ωB97M-V": 0.65}, "agreement": "The slab's 5 methods with dispersion span 0.16 eV, or 21% of r²SCAN+rVV10's value."}, {"quantity": "energy of the highest saddle, from the reactants apart", "eV": {"r²SCAN+rVV10": -0.5, "HSE06-D3(BJ)": -0.46, "optB88-vdW": -0.78, "rev-vdW-DF2": -0.43, "ωB97M-V": -0.56}, "agreement": "The slab's 5 methods with dispersion agree on the sign, and span 0.35 eV, or 70% of r²SCAN+rVV10's value."}, {"quantity": "largest rise to a saddle on the path itself", "definition": "The energy of the saddle less that of the path's start.", "eV": {"r²SCAN+rVV10": 0.91, "HSE06-D3(BJ)": 1.01, "optB88-vdW": 0.94, "rev-vdW-DF2": 0.97, "ωB97M-V": 0.83}, "agreement": "The slab's 5 methods with dispersion span 0.18 eV, or 20% of r²SCAN+rVV10's value."}, {"quantity": "reaction energy with all the products on the surface, from the reactants apart", "eV": {"r²SCAN+rVV10": -1.58, "HSE06-D3(BJ)": -1.61, "optB88-vdW": -1.79, "rev-vdW-DF2": -1.39, "ωB97M-V": -1.66}, "agreement": "The slab's 5 methods with dispersion agree on the sign, and span 0.40 eV, or 25% of r²SCAN+rVV10's value."}, {"quantity": "reaction energy with the by-product in the gas, from the reactants apart", "eV": {"r²SCAN+rVV10": -1.3, "HSE06-D3(BJ)": -1.36, "optB88-vdW": -1.46, "rev-vdW-DF2": -1.2, "ωB97M-V": -1.34}, "agreement": "The slab's 5 methods with dispersion agree on the sign, and span 0.26 eV, or 20% of r²SCAN+rVV10's value."}, {"quantity": "desorption energy of the by-product, which includes the surface's relaxation afterwards, with no barrier searched for", "eV": {"r²SCAN+rVV10": 0.29, "HSE06-D3(BJ)": 0.25, "optB88-vdW": 0.32, "rev-vdW-DF2": 0.19, "ωB97M-V": 0.32}, "agreement": "The slab's 5 methods with dispersion agree on the sign, and span 0.13 eV, or 45% of r²SCAN+rVV10's value."}], "states": [{"state": "the path's start", "is": "a minimum", "energy_eV": -1.41, "lengths_Å": {"H99–N117": 1.07, "Si102–O98": 3.69, "O98–H99": 1.64, "Si102–N117": 1.87}, "bonded_neighbours_Å": {"O98": "Si74 1.57", "H99": "N117 1.07", "Si102": "N108 1.69, N126 1.70, N117 1.87, C103 1.85", "N117": "H99 1.07, C118 1.49, C116 1.49, Si102 1.87"}, "bader_charges_e": {"O98": -1.55, "H99": 0.5, "Si102": 3.12, "N117": -1.38, "sum over the atoms from the gas": 0.38}, "gap_eV": {"r²SCAN+rVV10": 4.19, "HSE06-D3(BJ)": 5.11}, "dipole_e_Å": 0.03}, {"state": "the saddle", "is": "a saddle", "energy_eV": -0.5, "lengths_Å": {"H99–N117": 1.02, "Si102–O98": 2.09, "O98–H99": 2.11, "Si102–N117": 2.03}, "angles_deg": {"O98–H99–N117": 102, "Si102–N117–H99": 105, "H99–O98–Si102": 73, "N117–Si102–O98": 76}, "imaginary_wavenumber_per_cm": 63, "bonded_neighbours_Å": {"O98": "Si74 1.59, Si102 2.09", "H99": "N117 1.02", "Si102": "N126 1.74, N108 1.77, N117 2.03, C103 1.86, O98 2.09", "N117": "H99 1.02, C116 1.48, C118 1.49, Si102 2.03"}, "bader_charges_e": {"O98": -1.6, "H99": 0.41, "Si102": 3.1, "N117": -1.23}, "gap_eV": {"r²SCAN+rVV10": 3.01, "HSE06-D3(BJ)": 3.92}, "dipole_e_Å": -0.51}, {"state": "the path's end", "is": "a minimum", "energy_eV": -1.58, "lengths_Å": {"H99–N117": 1.01, "Si102–O98": 1.69, "O98–H99": 2.64, "Si102–N117": 3.51}, "bonded_neighbours_Å": {"O98": "Si74 1.60, Si102 1.69", "H99": "N117 1.01", "Si102": "O98 1.69, N108 1.70, N126 1.71, C103 1.85", "N117": "H99 1.01, C118 1.45, C116 1.45"}, "bader_charges_e": {"O98": -1.67, "H99": 0.34, "Si102": 3.17, "N117": -1.03}, "gap_eV": {"r²SCAN+rVV10": 3.49, "HSE06-D3(BJ)": 4.43}, "dipole_e_Å": -0.31}, {"state": "the surface after the step", "is": "a minimum", "lengths_Å": {"Si102–O98": 1.7}, "bonded_neighbours_Å": {"O98": "Si74 1.62, Si102 1.70", "Si102": "N108 1.70, N126 1.70, O98 1.70, C103 1.85"}, "bader_charges_e": {"O98": -1.67, "Si102": 3.17}, "gap_eV": {"r²SCAN+rVV10": 3.64, "HSE06-D3(BJ)": 4.55}, "band_edges_from_the_vacuum_eV": {"r²SCAN+rVV10": {"highest_filled": -5.36, "lowest_empty": -1.72}, "HSE06-D3(BJ)": {"highest_filled": -6.04, "lowest_empty": -1.49}}, "dipole_e_Å": -0.34}, {"state": "the leaving gas", "is": "a molecule of C₂H₇N", "lengths_Å": {"H99–N117": 1.01}, "bonded_neighbours_Å": {"H99": "N117 1.01", "N117": "H99 1.01, C116 1.45, C118 1.45"}, "bader_charges_e": {"H99": 0.34, "N117": -1.03}, "homo_lumo_gap_eV": {"r²SCAN+rVV10": 5.15, "HSE06-D3(BJ)": 5.6}}], "vibrations_at_its_top": {"method": "r²SCAN+rVV10, harmonic, with imaginary wavenumbers written as negative", "moving_atoms": "C7H22N3O2Si", "zero_point_energy_less_the_reactants_eV": 0.19, "wavenumbers_per_cm": [3447, 3183, 3177, 3173, 3170, 3137, 3133, 3128, 3127, 3111, 3082, 3042, 3035, 3034, 3012, 3007, 2975, 2964, 2946, 2934, 2921, 2903, 1528, 1517, 1515, 1509, 1504, 1501, 1497, 1495, 1489, 1486, 1481, 1472, 1468, 1461, 1458, 1453, 1451, 1447, 1437, 1423, 1419, 1301, 1298, 1288, 1282, 1242, 1189, 1167, 1161, 1158, 1126, 1123, 1118, 1088, 1076, 1065, 1063, 1029, 1004, 987, 926, 908, 850, 806, 791, 749, 645, 589, 532, 514, 504, 456, 440, 423, 400, 387, 373, 362, 344, 330, 318, 314, 293, 281, 266, 239, 232, 218, 214, 213, 197, 179, 162, 154, 143, 136, 114, 78, 71, 42, 29, 20, -49]}, "positions_Å": {"the saddle": "Si74 7.35 1.94 14.89; O98 7.03 2.96 16.06; H99 5.84 4.08 14.72; Si102 5.31 3.55 17.11; C103 6.38 4.86 17.90; H104 5.99 5.07 18.89; H105 6.45 5.80 17.35; H106 7.39 4.48 18.01; C107 3.32 5.35 18.12; N108 3.67 4.09 17.52; C109 2.47 3.35 17.17; H110 2.60 5.91 17.50; H111 2.84 5.22 19.11; H112 4.19 5.99 18.26; H113 1.86 3.89 16.42; H114 1.82 3.21 18.05; H115 2.71 2.37 16.77; C116 4.33 5.40 15.02; N117 4.93 4.05 15.17; C118 4.12 3.07 14.40; H119 4.32 5.67 13.96; H120 3.31 5.38 15.40; H121 4.91 6.13 15.57; H122 3.08 3.19 14.66; H123 4.24 3.26 13.34; H124 4.44 2.05 14.64; C125 6.32 0.95 17.90; N126 5.29 1.99 17.86; C127 4.27 1.61 18.83; H128 5.95 0.00 17.49; H129 6.60 0.76 18.94; H130 7.22 1.24 17.38; H131 3.68 0.75 18.49; H132 4.75 1.31 19.77; H133 3.60 2.43 19.05", "the surface after the step": "Si74 7.38 1.87 14.85; O98 7.11 2.83 16.13; Si102 5.64 3.25 16.86; C103 6.09 4.69 17.93; H104 5.22 5.04 18.49; H105 6.48 5.55 17.37; H106 6.85 4.38 18.65; C107 4.19 5.05 15.29; N108 4.44 3.69 15.73; C109 3.72 2.72 14.93; H110 4.47 5.18 14.23; H111 3.13 5.30 15.38; H112 4.77 5.77 15.88; H113 4.03 2.76 13.87; H114 2.64 2.92 14.96; H115 3.89 1.70 15.29; C125 6.01 0.78 18.13; N126 5.13 1.83 17.66; C127 3.75 1.63 18.07; H128 5.72 -0.19 17.71; H129 5.98 0.69 19.22; H130 7.04 0.98 17.84; H131 3.36 0.69 17.66; H132 3.66 1.59 19.16; H133 3.12 2.44 17.70"}}, {"sort": "a reaction in which the face's O–H bond parts", "equation": "SiMe(NMe₂)₃ → SiC₇H₂₁N₃(H)*, with what it took from the face in brackets", "reacting_bonds": {"where_the_path's_search_began": "as in a pose that reacted while it was relaxed", "bonds_to_form": ["N108–H99"], "bonds_to_break": ["O98–H99"]}, "outcome": "One saddle was found on the path.", "reference": "Its energies count from another form of the surface, 0.02 eV below the prepared one in r²SCAN+rVV10, unlike the binding's. A barrier from the bound molecule, and the rates, take each state from its own form of the surface, and the plain difference of the two states' energies is 0.02 eV smaller.", "values": [{"quantity": "barrier, from the bound molecule to the highest saddle", "eV": {"r²SCAN+rVV10": 0.28, "HSE06-D3(BJ)": 0.26, "optB88-vdW": 0.21, "rev-vdW-DF2": 0.25, "ωB97M-V": 0.29}, "agreement": "The slab's 5 methods with dispersion span 0.08 eV, or 29% of r²SCAN+rVV10's value."}, {"quantity": "energy of the highest saddle, from the reactants apart", "eV": {"r²SCAN+rVV10": -0.99, "HSE06-D3(BJ)": -1.02, "optB88-vdW": -1.25, "rev-vdW-DF2": -0.93, "ωB97M-V": -0.92}, "agreement": "The slab's 5 methods with dispersion agree on the sign, and span 0.33 eV, or 33% of r²SCAN+rVV10's value."}, {"quantity": "reaction energy with all the products on the surface, from the reactants apart", "eV": {"r²SCAN+rVV10": -1.45, "HSE06-D3(BJ)": -1.5, "optB88-vdW": -1.78, "rev-vdW-DF2": -1.43, "ωB97M-V": -1.44}, "agreement": "The slab's 5 methods with dispersion agree on the sign, and span 0.35 eV, or 24% of r²SCAN+rVV10's value."}], "notes": ["Where two minima follow each other on the path, the saddle between them wasn't located. They can differ in conformation or in bonding."], "states": [{"state": "the saddle", "is": "a saddle", "energy_eV": -0.99, "lengths_Å": {"N108–H99": 1.38, "O98–H99": 1.16}, "angles_deg": {"O98–H99–N108": 175}, "imaginary_wavenumber_per_cm": 374, "bonded_neighbours_Å": {"O98": "H99 1.16, Si74 1.60", "H99": "O98 1.16", "N108": "C107 1.48, C109 1.48, Si102 1.80"}, "bader_charges_e": {"O98": -1.5, "H99": 0.58, "N108": -1.45, "sum over the atoms from the gas": 0.2}, "gap_eV": {"r²SCAN+rVV10": 3.72, "HSE06-D3(BJ)": 4.62}, "dipole_e_Å": -0.1}, {"state": "the path's end", "is": "a minimum", "energy_eV": -1.45, "lengths_Å": {"N108–H99": 1.06, "O98–H99": 1.69}, "bonded_neighbours_Å": {"O98": "Si74 1.57", "H99": "N108 1.06", "N108": "H99 1.06, C107 1.49, C109 1.49, Si102 1.87"}, "bader_charges_e": {"O98": -1.55, "H99": 0.5, "N108": -1.37, "sum over the atoms from the gas": 0.39}, "gap_eV": {"r²SCAN+rVV10": 3.85, "HSE06-D3(BJ)": 4.76}, "dipole_e_Å": -0.09}]}], "rates": {"about": "Rates are by transition-state theory, from each named method's energies on r²SCAN+rVV10's structures, with a value for each temperature. The spread is the range of the methods' logarithms. rev-vdW-DF2 and optB88-vdW are close kin, so their agreement shows little. Gases are ideal, with their translation, rigid rotation, symmetry number and spin. Calculated vibrations are r²SCAN+rVV10's harmonic ones, of the whole molecule and of the surface's light atoms that it engages. A small imaginary one counts as real, and any under 50 cm⁻¹ is raised to that. Every site is taken to cover 0.2 nm², to match the calculated one, to ignore its neighbours and to trap each molecule that strikes it while it's empty. Desorption follows from that by detailed balance. “At once” marks a constant over kT/h, about 10¹³ s⁻¹, where this theory fails and no spread is given. A reaction's rate is how fast an unreacted site is converted for good, if that were its only reaction. A product can fall back until its by-product leaves, or until a further step uses it up, which is assumed to take a second. Only the time that a site spends unreacted is counted, so a rate can exceed that step's. The rate includes the wait for a molecule, so it can't exceed the collisions, and methods that all reach that limit may still differ on the barrier. Tunnelling, other conformers and a weakly bound molecule's free gliding are left out, so the spread isn't the whole error. These are single steps on an ideal face, and not rates of growth.", "celsius": [150, 250, 350, 450], "gas_pressure_Pa": 10, "log10_collisions_with_a_site_per_second": [4.3, 4.2, 4.2, 4.2], "the_whole_molecule": {"vibrations": "calculated", "entropy_of_adsorption_J_per_mol_K_at_250_C_and_1_bar": -237, "desorption": {"log10_prefactor_per_second_at_250_C": 20.4, "arrhenius_activation_energy_eV_at_250_C": {"r²SCAN+rVV10": 1.18, "rev-vdW-DF2": 1.09, "optB88-vdW": 1.37, "HSE06-D3(BJ)": 1.18, "ωB97M-V": 1.12}, "log10_rate_constant_per_second": {"r²SCAN+rVV10": [6.4, 9.1, 10.9, 12.2], "rev-vdW-DF2": [7.4, 9.9, 11.6, 12.8], "optB88-vdW": [4.1, 7.2, 9.3, 10.8], "HSE06-D3(BJ)": [6.3, 9.0, 10.8, 12.1], "ωB97M-V": [7.1, 9.7, 11.4, 12.6], "spread": [3.3, 2.7, 2.3, 2.0]}}, "log10_share_of_sites_taken_if_it_did_not_react": {"r²SCAN+rVV10": [-2.1, -4.8, -6.7, -8.0], "rev-vdW-DF2": [-3.1, -5.7, -7.4, -8.6], "optB88-vdW": [-0.2, -3.0, -5.1, -6.7], "HSE06-D3(BJ)": [-2.0, -4.8, -6.6, -8.0], "ωB97M-V": [-2.8, -5.4, -7.2, -8.4], "spread": [2.9, 2.7, 2.3, 1.9]}}, "reactions": [{"equation": "O–H* + SiMe(NMe₂)₃ → O–SiMe(NMe₂)₂* + HNMe₂", "vibrations": "calculated", "over_its_transition_state_from_the_bound_molecule": {"log10_prefactor_per_second_at_250_C": 12.1, "arrhenius_activation_energy_eV_at_250_C": {"r²SCAN+rVV10": 0.89, "rev-vdW-DF2": 0.88, "optB88-vdW": 0.8, "HSE06-D3(BJ)": 0.93, "ωB97M-V": 0.77}, "log10_rate_constant_per_second": {"r²SCAN+rVV10": [1.6, 3.6, 5.0, 5.9], "rev-vdW-DF2": [1.7, 3.7, 5.0, 6.0], "optB88-vdW": [2.6, 4.4, 5.7, 6.6], "HSE06-D3(BJ)": [1.0, 3.1, 4.6, 5.6], "ωB97M-V": [3.0, 4.7, 5.9, 6.8], "spread": [2.0, 1.6, 1.3, 1.2]}}, "log10_reverse_rate_constant_per_second": {"r²SCAN+rVV10": [-3.7, -1.1, 0.6, 1.9], "rev-vdW-DF2": [-2.2, 0.0, 1.6, 2.7], "optB88-vdW": [-2.8, -0.4, 1.2, 2.4], "HSE06-D3(BJ)": [-4.5, -1.8, 0.0, 1.4], "ωB97M-V": [-3.9, -1.3, 0.4, 1.7], "spread": [2.3, 1.8, 1.6, 1.3]}, "desorption_of_its_by_product": "at once", "log10_chance_that_a_colliding_molecule_reacts_before_it_leaves": {"r²SCAN+rVV10": [-4.8, -5.5, -5.9, -6.2], "rev-vdW-DF2": [-5.7, -6.2, -6.5, -6.7], "optB88-vdW": [-1.5, -2.8, -3.7, -4.3], "HSE06-D3(BJ)": [-5.3, -5.9, -6.2, -6.5], "ωB97M-V": [-4.1, -4.9, -5.4, -5.8], "spread": [4.2, 3.4, 2.8, 2.4]}, "log10_rate_per_site_per_second_if_it_were_the_only_reaction": {"r²SCAN+rVV10": [-0.5, -1.3, -1.7, -2.1], "rev-vdW-DF2": [-1.4, -2.0, -2.3, -2.6], "optB88-vdW": [2.4, 1.4, 0.5, -0.1], "HSE06-D3(BJ)": [-1.0, -1.6, -2.0, -2.3], "ωB97M-V": [0.2, -0.7, -1.2, -1.6], "spread": [3.8, 3.4, 2.8, 2.5]}}, {"equation": "SiMe(NMe₂)₃ → SiC₇H₂₁N₃(H)*, with what it took from the face in brackets", "note": "By r²SCAN+rVV10 at 150 °C its product mostly falls back, so its rate rests on the assumed further step, and would be higher if that is quicker.", "vibrations": "calculated", "over_its_transition_state_from_the_bound_molecule": {"log10_prefactor_per_second_at_250_C": 14.1, "arrhenius_activation_energy_eV_at_250_C": {"r²SCAN+rVV10": 0.24, "rev-vdW-DF2": 0.22, "optB88-vdW": 0.18, "HSE06-D3(BJ)": 0.22, "ωB97M-V": 0.26}, "log10_rate_constant_per_second": {"r²SCAN+rVV10": [11.2, 11.7, 12.1, 12.4], "rev-vdW-DF2": [11.5, 12.0, 12.3, 12.6], "optB88-vdW": [12.0, 12.4, 12.6, 12.9], "HSE06-D3(BJ)": [11.4, 11.9, 12.3, 12.5], "ωB97M-V": [11.0, 11.6, 12.0, 12.3], "spread": [1.0, 0.8, 0.6, 0.6]}}, "log10_reverse_rate_constant_per_second": {"r²SCAN+rVV10": [9.2, 9.9, 10.5, 10.8], "rev-vdW-DF2": [8.8, 9.6, 10.2, 10.6], "optB88-vdW": [8.3, 9.2, 9.9, 10.3], "HSE06-D3(BJ)": [8.9, 9.7, 10.3, 10.7], "ωB97M-V": [8.5, 9.4, 10.0, 10.4], "spread": [0.9, 0.7, 0.6, 0.5]}, "log10_rate_of_first_reaching_its_product_per_site_per_second": {"r²SCAN+rVV10": [4.3, 4.2, 4.2, 4.0], "rev-vdW-DF2": [4.3, 4.2, 4.1, 3.7], "optB88-vdW": [4.3, 4.2, 4.2, 4.2], "HSE06-D3(BJ)": [4.3, 4.2, 4.2, 4.0], "ωB97M-V": [4.3, 4.2, 4.1, 3.7], "spread": [0.0, 0.0, 0.1, 0.5]}, "log10_rate_per_site_per_second_if_it_were_the_only_reaction": {"r²SCAN+rVV10": [-0.1, -3.0, -5.0, -6.5], "rev-vdW-DF2": [-0.4, -3.3, -5.2, -6.6], "optB88-vdW": [3.4, 0.1, -2.4, -4.2], "HSE06-D3(BJ)": [0.5, -2.6, -4.6, -6.1], "ωB97M-V": [-0.3, -3.2, -5.1, -6.6], "spread": [3.8, 3.4, 2.8, 2.4]}}]}, "run_times": ["placing of the adsorbate's starts, by geometry alone: 8 s on 4 vCPUs (AMD EPYC).", "relaxations with a learned potential, and not DFT, 2 runs (133 atoms): 3 to 61 s each on one shared H100.", "anneals by molecular dynamics, and relaxations with a learned potential, and not DFT, 3 runs (123 to 133 atoms): 31 to 55 s each on one shared H100.", "search for poses with the learned potential PET-MAD-S 1.6.0 and D3 (133 atoms): 1,257 s on 16 vCPUs (Intel Xeon).", "r²SCAN+rVV10 relaxation, with the learned potential PET-MAD choosing the steps, 13 runs (101 to 133 atoms): 36 to 447 s each on 16 vCPUs (AMD EPYC, Intel Xeon).", "r²SCAN+rVV10 single point, with a search for lower electronic states, 14 runs (101 to 133 atoms): 47 to 197 s each on 16 vCPUs (AMD EPYC, Intel Xeon).", "r²SCAN+rVV10 relaxation of a molecule in the DFT code, with the learned potential PET-MAD choosing the steps (32 atoms): 29 s on 16 vCPUs (AMD EPYC).", "r²SCAN+rVV10 single point of a molecule in the DFT code, with a search for lower electronic states (32 atoms): 30 s on 16 vCPUs (AMD EPYC).", "search for the step's paths with the learned potential PET-MAD and D3(BJ) (133 atoms): 5,649 s on 16 vCPUs (AMD EPYC).", "first guesses at the step's saddles with the learned potential PET-MAD and D3(BJ) (133 atoms): 632 s on 16 vCPUs (AMD EPYC).", "searches for saddles and their ends with a learned potential, and not DFT, 3 runs (133 atoms): 43 to 252 s each on one shared H100.", "turning groups about their bonds, with no energies: 4 s on 4 vCPUs (AMD EPYC).", "checks of the proposed structures with the learned potential PET-MAD and D3(BJ) (133 atoms): 269 s on 8 vCPUs (Intel Xeon).", "r²SCAN+rVV10 search for saddles and their ends in the DFT code, with the learned potential PET-MAD choosing the steps, 2 runs (133 atoms): 655 to 1,189 s each on 32 vCPUs (AMD EPYC, Intel Xeon).", "r²SCAN+rVV10 relaxation of a molecule in the DFT code, with the learned potential PET-MAD choosing the steps (10 atoms): 105 s on 8 vCPUs (Intel Xeon).", "r²SCAN+rVV10 single point of a molecule in the DFT code, with a search for lower electronic states (10 atoms): 70 s on 8 vCPUs (Intel Xeon).", "rev-vdW-DF2 single point of a molecule in the DFT code, with a search for lower electronic states (32 atoms): 25 s on 16 vCPUs (AMD EPYC).", "optB88-vdW single point of a molecule in the DFT code, with a search for lower electronic states (32 atoms): 26 s on 16 vCPUs (AMD EPYC).", "HSE06-D3(BJ) single point of a molecule in the DFT code, with a search for lower electronic states (32 atoms): 47 s on 16 vCPUs (AMD EPYC).", "ωB97M-V single point of a molecule in the DFT code, with a search for lower electronic states (32 atoms): 134 s on 16 vCPUs (Intel Xeon).", "rev-vdW-DF2 single point of a molecule in the DFT code, with a search for lower electronic states (10 atoms): 58 s on 8 vCPUs (Intel Xeon).", "optB88-vdW single point of a molecule in the DFT code, with a search for lower electronic states (10 atoms): 61 s on 8 vCPUs (Intel Xeon).", "HSE06-D3(BJ) single point of a molecule in the DFT code, with a search for lower electronic states (10 atoms): 71 s on 8 vCPUs (Intel Xeon).", "ωB97M-V single point of a molecule in the DFT code, with a search for lower electronic states (10 atoms): 194 s on 8 vCPUs (Intel Xeon).", "rev-vdW-DF2 single point, with a search for lower electronic states, 3 runs (101 to 133 atoms): 30 to 46 s each on 16 vCPUs (AMD EPYC).", "optB88-vdW single point, with a search for lower electronic states, 3 runs (101 to 133 atoms): 29 to 104 s each on 16 vCPUs (AMD EPYC, Intel Xeon).", "HSE06-D3(BJ) single point, with a search for lower electronic states (101 atoms): 13 s on one H200.", "ωB97M-V single point, with a search for lower electronic states (101 atoms): 31 s on one H200.", "rev-vdW-DF2 single points on 4 structures in the DFT code, with a search for lower electronic states (133 atoms): 262 s on 16 vCPUs (AMD EPYC).", "optB88-vdW single points on 4 structures in the DFT code, with a search for lower electronic states (133 atoms): 528 s on 16 vCPUs (Intel Xeon).", "HSE06-D3(BJ) single points on 4 structures in the DFT code, with a search for lower electronic states (133 atoms): 849 s on 16 vCPUs (AMD EPYC).", "ωB97M-V single points on 4 structures in the DFT code, with a search for lower electronic states (133 atoms): 1,960 s on 16 vCPUs (AMD EPYC).", "HSE06-D3(BJ) single point, with a search for lower electronic states, 2 runs (101 to 133 atoms): 331 to 668 s each on 16 vCPUs (Intel Xeon).", "ωB97M-V single point, with a search for lower electronic states, 2 runs (101 to 133 atoms): 366 to 585 s each on 16 vCPUs (AMD EPYC).", "rev-vdW-DF2 single points on 3 structures in the DFT code, with a search for lower electronic states (133 atoms): 146 s on 16 vCPUs (AMD EPYC).", "optB88-vdW single points on 3 structures in the DFT code, with a search for lower electronic states (133 atoms): 147 s on 16 vCPUs (AMD EPYC).", "HSE06-D3(BJ) single points on 3 structures in the DFT code, with a search for lower electronic states (133 atoms): 590 s on 16 vCPUs (AMD EPYC).", "ωB97M-V single points on 3 structures in the DFT code, with a search for lower electronic states (133 atoms): 1,423 s on 16 vCPUs (AMD EPYC).", "r²SCAN+rVV10 force constants by finite differences in the DFT code, 23 runs (32 to 133 atoms): 98 to 2,537 s each on 16 vCPUs (AMD EPYC, Intel Xeon).", "r²SCAN+rVV10 force constants by finite differences in the DFT code (10 atoms): 609 s on 8 vCPUs (Intel Xeon).", "r²SCAN+rVV10 search for saddles and their ends in the DFT code, with the learned potential PET-MAD choosing the steps (133 atoms): 620 s on 16 vCPUs (Intel Xeon)."]}